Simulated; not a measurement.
{"material": "amorphous SiO₂/largely crystalline HfO₂ with an oxide layer of 75% Be and 25% Ce", "family": "dipole layers between amorphous silica and largely crystalline hafnia", "design": {"dopant": "Be", "codopant": "Ce", "share": 25}, "added_cations_1e14_per_cm2": {"Be": 5.44, "Ce": 1.81}, "method": "Learned potentials made this structure. NEP89 quenched the two films, and PET-MAD relaxed them, and then, with every mass set to 25 u, melted the middle of the stack at 5000 K, held it at 3200 K for 4.5 ps, cooled it to 1400 K in 9 ps and then to 100 K, and relaxed it. r²SCAN at 500 eV (PAW, Γ point, dipole correction) then relaxed it for up to 12 steps, towards 0.12 eV/Å. Atoms tagged 0 stayed where the potentials put them, and those tagged 2 moved as one body. The undoped stacks' and crystalline oxides' values were calculated beforehand in the DFT code, with the same PAW files. A threshold shift is the vacuum step of a blank, which is the same stack with a layer of HfO₂, less this stack's.", "check_against_measurements": "This method missed its check: for six elements, differences between mean shifts were 0.32 V off, where 0.25 was allowed and predicting no change gives 0.44. That supports a large change's direction, and not its size. The other quantities are unchecked. No measured shift was compared for Be. No measured shift was compared for Ce.", "limits": "There is no silicon channel, gate metal or fixed charge, and the layer was put at the interface by hand. The potentials have no explicit long-range electrostatics. PET-MAD's energies favour large dipoles more than r²SCAN's do, so it probably exaggerates differences between layers. The slab's free faces can set its gap. The melt's height is fixed by an assumed volume for each oxide, which the added thickness mostly repeats.", "note": "This is one small glass. Its step scatters from glass to glass by 0.6 to 1.2 V, depending on the layer, so only the mean of many is a prediction. A state's shares are as the DFT code divides it among the atoms, and another division would give other shares.", "zero_of_the_shifts": "The blank only adds HfO₂ to HfO₂, which should shift nothing, yet its vacuum step lies 0.26 ± 0.05 V from that of the stack with no layer, for an unknown cause. So the zero of these shifts is unsure by about that much, and those from the blank were mostly more negative than the measured ones. This layer's mean shift is negative from the blank and positive from the stack with no layer, so the calculation doesn't show which way it moves a threshold.", "threshold_shift_of_all_cells_V": {"mean": -0.1, "standard_error": 0.067, "cells": 124, "mean_from_the_stack_with_no_layer": 0.153}, "r2SCAN": {"vacuum_step_hafnia_less_silica_eV": -1.214, "slab_gap_eV": 1.205, "highest_filled_state_shares": {"O": 0.94, "Si": 0.02, "Hf": 0.02, "Be": 0.02, "Ce": 0.0}, "lowest_empty_state_shares": {"O": 0.03, "Si": 0.0, "Hf": 0.0, "Be": 0.0, "Ce": 0.96}, "threshold_shift_V": 0.245, "largest_force_left_eV_per_angstrom": 0.038, "dopants": {"Be": {"effective_coordination_number": 2.87, "oxygen_bond_angstrom": 1.54, "share_of_its_oxygens_on_Si": 0.57, "share_of_its_oxygens_on_Hf": 0.36}, "Ce": {"effective_coordination_number": 4.88, "oxygen_bond_angstrom": 2.216, "share_of_its_oxygens_on_Si": 0.36, "share_of_its_oxygens_on_Hf": 0.55}}, "Si_O_Si_bridges": 42, "oxygens_on_one_Si": 12, "O_O_bonds": 0}, "structure_from_the_learned_potentials": {"cell_angstrom": [10.5, 10.5, 28.0], "elements": "O O O Si O O Si O O Si Si Si O O Si Si O Si O Si O Si Si Si O O Si O Si O O O Si Si O O Si O O Si O O Si O O O O O O O O O O Si O Si Si O O Si O O O O O O O O Si O O O O Hf Hf O O O O O O O O Hf Hf O O Hf O O O Hf O O O O Hf Hf O O O O Hf O Hf O O O Hf O Hf Hf O O O O O Hf Hf Hf O O O Hf Hf O O Hf O Hf O O O Hf O Hf O O O O Hf O Hf O O O Be O Be Be Be O O O Ce Ce Be O O O Be O", "tags": "011011110011110001000010000011011101011110111101000011001110011110001010212112212221211212111111112222111222212212111221122122111222221121122211111111111111111111", "positions_angstrom": [[9.99, 1.163, 5.301], [5.576, 3.668, 11.724], [3.605, 8.287, 13.251], [6.334, 0.602, 7.091], [7.941, 8.992, 10.384], [0.563, 3.94, 12.839], [7.337, 3.639, 11.727], [10.465, 8.539, 9.226], [8.33, 4.993, 7.794], [7.31, 4.896, 9.058], [10.482, 1.652, 9.218], [4.057, 8.56, 9.673], [6.759, 0.755, 10.92], [0.336, 2.741, 10.37], [10.016, 8.405, 7.682], [2.273, 7.023, 6.911], [2.165, 5.665, 6.013], [7.405, 7.543, 11.02], [5.89, 4.426, 8.377], [10.462, 2.546, 6.09], [2.137, 4.033, 8.083], [7.879, 7.685, 5.868], [4.169, 3.322, 10.814], [8.198, 4.75, 6.177], [9.816, 9.944, 7.181], [5.176, 10.099, 6.539], [4.969, 8.501, 6.761], [7.59, 0.715, 6.073], [4.463, 1.873, 14.024], [7.244, 6.352, 9.879], [8.616, 7.689, 7.306], [3.903, 4.613, 9.892], [1.207, 3.705, 11.38], [9.072, 1.608, 13.436], [2.608, 6.528, 8.436], [7.723, 3.78, 10.146], [9.007, 10.452, 5.856], [8.517, 0.06, 13.447], [2.742, 3.108, 11.592], [7.734, 0.038, 9.869], [1.045, 9.439, 11.358], [3.49, 7.952, 6.317], [4.522, 7.361, 12.302], [8.65, 7.269, 12.072], [9.118, 0.867, 9.724], [4.846, 1.072, 12.637], [8.546, 9.016, 5.104], [8.212, 2.385, 12.257], [6.987, 0.029, 8.456], [0.841, 7.789, 6.96], [8.214, 6.169, 5.334], [1.482, 3.083, 5.73], [3.918, 7.365, 10.75], [5.156, 0.72, 11.098], [6.249, 7.796, 6.023], [5.566, 3.624, 6.978], [2.498, 5.124, 9.249], [6.095, 7.826, 11.929], [1.121, 0.517, 9.231], [2.477, 4.132, 6.498], [10.492, 2.224, 7.673], [5.602, 1.68, 15.161], [4.633, 9.833, 10.499], [2.597, 9.002, 9.146], [4.532, 1.904, 10.145], [5.664, 2.043, 7.291], [4.088, 3.887, 6.35], [4.992, 8.235, 8.35], [1.199, 9.5, 9.756], [6.736, 4.058, 5.93], [1.411, 5.07, 10.456], [9.41, 3.754, 5.747], [3.587, 0.433, 20.882], [8.888, 0.619, 18.763], [2.175, 5.69, 21.367], [7.671, 2.215, 19.261], [2.406, 9.249, 19.099], [8.795, 2.191, 22.846], [8.797, 9.187, 22.848], [2.43, 5.713, 19.271], [1.06, 0.44, 21.082], [6.311, 3.942, 21.082], [0.738, 9.191, 22.894], [10.388, 4.046, 14.826], [10.091, 0.44, 22.474], [2.427, 2.116, 19.216], [10.15, 2.29, 18.883], [2.176, 9.19, 21.367], [7.597, 4.922, 12.607], [8.796, 5.692, 22.849], [10.126, 5.61, 18.914], [8.893, 3.908, 18.659], [9.467, 5.897, 14.23], [7.529, 0.461, 17.281], [4.962, 3.916, 16.974], [2.512, 0.652, 17.109], [3.824, 7.392, 18.77], [6.153, 2.074, 17.02], [8.839, 7.434, 20.889], [3.546, 9.188, 22.84], [8.839, 0.436, 20.891], [0.737, 2.191, 22.895], [1.397, 9.145, 17.298], [5.035, 9.159, 19.2], [1.142, 5.717, 17.544], [6.312, 0.442, 21.081], [3.586, 3.937, 20.884], [1.058, 3.94, 21.079], [4.839, 7.44, 22.468], [7.631, 5.644, 19.156], [7.427, 9.191, 21.374], [2.174, 2.191, 21.366], [7.93, 9.194, 19.197], [5.985, 2.19, 22.895], [1.08, 2.441, 15.403], [0.813, 7.979, 13.919], [4.955, 2.14, 18.738], [4.838, 0.439, 22.467], [10.091, 3.94, 22.473], [1.108, 2.24, 17.466], [2.254, 3.956, 17.449], [1.06, 7.439, 21.081], [6.312, 7.442, 21.083], [3.786, 3.901, 18.734], [4.839, 3.94, 22.468], [5.986, 5.69, 22.896], [10.455, 7.766, 17.577], [6.354, 9.176, 17.686], [4.914, 5.651, 18.877], [7.426, 2.191, 21.373], [3.544, 2.188, 22.837], [3.546, 5.691, 22.838], [0.739, 5.689, 22.893], [10.091, 7.439, 22.473], [2.449, 7.32, 17.315], [8.9, 7.273, 18.758], [3.588, 7.436, 20.882], [10.228, 3.983, 16.977], [0.006, 0.136, 17.611], [8.836, 3.938, 20.891], [7.426, 5.691, 21.375], [5.985, 9.192, 22.895], [3.82, 0.439, 18.761], [1.04, 5.725, 15.501], [4.252, 3.443, 13.915], [5.027, 0.119, 17.128], [0.281, 6.671, 14.555], [5.121, 7.6, 17.14], [8.576, 5.99, 12.999], [4.868, 4.49, 13.071], [2.386, 8.438, 14.143], [3.012, 1.134, 14.421], [7.643, 7.502, 17.212], [4.622, 5.922, 12.967], [6.246, 5.633, 17.119], [9.966, 9.205, 12.687], [2.95, 0.192, 15.656], [2.305, 9.32, 15.465], [8.956, 2.642, 14.665], [7.508, 3.741, 17.144], [1.441, 1.603, 14.172], [0.206, 1.154, 13.263]]}, "structure_after_r2SCAN": {"cell_angstrom": [10.5, 10.5, 28.0], "elements": "O O O Si O O Si O O Si Si Si O O Si Si O Si O Si O Si Si Si O O Si O Si O O O Si Si O O Si O O Si O O Si O O O O O O O O O O Si O Si Si O O Si O O O O O O O O Si O O O O Hf Hf O O O O O O O O Hf Hf O O Hf O O O Hf O O O O Hf Hf O O O O Hf O Hf O O O Hf O Hf Hf O O O O O Hf Hf Hf O O O Hf Hf O O Hf O Hf O O O Hf O Hf O O O O Hf O Hf O O O Be O Be Be Be O O O Ce Ce Be O O O Be O", "tags": "011011110011110001000010000011011101011110111101000011001110011110001010212112212221211212111111112222111222212212111221122122111222221121122211111111111111111111", "positions_angstrom": [[9.99, 1.163, 5.301], [5.59, 3.576, 11.649], [3.634, 8.198, 13.164], [6.334, 0.602, 7.091], [7.974, 8.958, 10.369], [0.611, 3.812, 12.765], [7.337, 3.573, 11.685], [10.462, 8.542, 9.23], [8.33, 4.993, 7.794], [7.31, 4.896, 9.058], [10.487, 1.623, 9.191], [4.044, 8.532, 9.64], [6.774, 0.704, 10.896], [0.329, 2.724, 10.319], [10.016, 8.405, 7.682], [2.273, 7.023, 6.911], [2.165, 5.665, 6.013], [7.41, 7.517, 10.99], [5.89, 4.426, 8.377], [10.462, 2.546, 6.09], [2.137, 4.033, 8.083], [7.879, 7.685, 5.868], [4.196, 3.257, 10.71], [8.198, 4.75, 6.177], [9.816, 9.944, 7.181], [5.176, 10.099, 6.539], [4.969, 8.501, 6.761], [7.59, 0.715, 6.073], [4.457, 1.81, 13.905], [7.235, 6.344, 9.853], [8.616, 7.689, 7.306], [3.924, 4.586, 9.853], [1.247, 3.644, 11.304], [9.079, 1.501, 13.33], [2.608, 6.528, 8.436], [7.752, 3.772, 10.123], [9.007, 10.452, 5.856], [8.506, -0.045, 13.33], [2.765, 3.008, 11.462], [7.757, 0.001, 9.85], [1.11, 9.407, 11.337], [3.49, 7.952, 6.317], [4.534, 7.282, 12.209], [8.642, 7.186, 12.033], [9.139, 0.825, 9.706], [4.831, 1.036, 12.519], [8.546, 9.016, 5.104], [8.241, 2.322, 12.173], [6.987, 0.029, 8.456], [0.841, 7.789, 6.96], [8.214, 6.169, 5.334], [1.482, 3.083, 5.73], [3.918, 7.306, 10.673], [5.17, 0.681, 11.003], [6.249, 7.796, 6.023], [5.566, 3.624, 6.978], [2.518, 5.119, 9.238], [6.097, 7.789, 11.887], [1.139, 0.503, 9.211], [2.477, 4.132, 6.498], [10.492, 2.224, 7.673], [5.639, 1.61, 14.986], [4.63, 9.785, 10.469], [2.599, 8.986, 9.096], [4.582, 1.857, 10.019], [5.664, 2.043, 7.291], [4.088, 3.887, 6.35], [4.992, 8.235, 8.35], [1.219, 9.487, 9.733], [6.736, 4.058, 5.93], [1.44, 5.051, 10.452], [9.41, 3.754, 5.747], [3.674, 0.282, 20.643], [8.952, 0.468, 18.528], [2.261, 5.539, 21.128], [7.734, 2.067, 19.012], [2.491, 9.1, 18.883], [8.882, 2.04, 22.608], [8.884, 9.036, 22.609], [2.521, 5.567, 19.033], [1.146, 0.289, 20.843], [6.397, 3.79, 20.843], [0.824, 9.04, 22.655], [10.423, 3.915, 14.713], [10.178, 0.288, 22.235], [2.512, 1.969, 18.992], [10.215, 2.138, 18.676], [2.262, 9.039, 21.128], [7.547, 4.837, 12.614], [8.883, 5.54, 22.61], [10.203, 5.479, 18.72], [8.972, 3.767, 18.449], [9.499, 5.766, 14.117], [7.615, 0.313, 17.036], [5.054, 3.766, 16.777], [2.586, 0.504, 16.915], [3.914, 7.254, 18.532], [6.247, 1.954, 16.839], [8.925, 7.283, 20.65], [3.632, 9.037, 22.601], [8.926, 0.284, 20.652], [0.823, 2.04, 22.656], [1.454, 8.994, 17.102], [5.134, 9.014, 18.962], [1.225, 5.577, 17.354], [6.398, 0.291, 20.842], [3.672, 3.786, 20.645], [1.144, 3.789, 20.84], [4.925, 7.289, 22.23], [7.701, 5.505, 18.904], [7.514, 9.04, 21.136], [2.26, 2.04, 21.128], [8.001, 9.042, 18.954], [6.071, 2.039, 22.656], [1.097, 2.282, 15.243], [0.829, 7.818, 13.736], [5.036, 1.988, 18.53], [4.925, 0.288, 22.228], [10.178, 3.788, 22.234], [1.191, 2.085, 17.295], [2.334, 3.806, 17.226], [1.147, 7.288, 20.842], [6.398, 7.29, 20.845], [3.871, 3.759, 18.498], [4.925, 3.789, 22.229], [6.072, 5.538, 22.657], [10.526, 7.615, 17.357], [6.43, 9.031, 17.43], [4.998, 5.514, 18.646], [7.512, 2.04, 21.135], [3.63, 2.037, 22.598], [3.632, 5.54, 22.6], [0.825, 5.538, 22.654], [10.177, 7.288, 22.234], [2.53, 7.189, 17.089], [8.971, 7.13, 18.526], [3.674, 7.285, 20.643], [10.311, 3.865, 16.816], [0.077, -0.016, 17.416], [8.922, 3.787, 20.652], [7.513, 5.54, 21.137], [6.072, 9.041, 22.656], [3.912, 0.286, 18.533], [1.126, 5.576, 15.307], [4.201, 3.373, 13.805], [5.102, -0.028, 16.891], [0.336, 6.504, 14.38], [5.202, 7.452, 16.91], [8.568, 5.895, 12.934], [4.859, 4.397, 12.968], [2.371, 8.314, 13.972], [3.026, 1.025, 14.261], [7.731, 7.35, 16.962], [4.623, 5.821, 12.807], [6.341, 5.496, 16.909], [9.975, 9.114, 12.597], [2.974, 0.058, 15.464], [2.277, 9.218, 15.25], [8.976, 2.504, 14.578], [7.6, 3.609, 16.919], [1.461, 1.47, 14.01], [0.197, 1.016, 13.132]]}, "run_times": ["melt and quench of 2 cells with the learned potential PET-MAD, 64 runs (162 atoms): 1,854 to 4,591 s each on 4 vCPUs (AMD EPYC, Intel Xeon).", "r²SCAN relaxation, 128 runs (162 atoms): 320 to 6,192 s each on 16 vCPUs (AMD EPYC, Intel Xeon).", "HSE06 single point, 4 runs (162 atoms): 455 to 1,738 s each on 16 vCPUs (AMD EPYC, Intel Xeon)."]}